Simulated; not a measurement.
{"material": "amorphous SiO₂/largely crystalline HfO₂ with an oxide layer of 50% Sc and 50% W", "family": "dipole layers between amorphous silica and largely crystalline hafnia", "design": {"dopant": "W", "codopant": "Sc", "share": 50}, "added_cations_1e14_per_cm2": {"Sc": 3.63, "W": 3.63}, "method": "Learned potentials made this structure. NEP89 quenched the two films, and PET-MAD relaxed them, and then, with every mass set to 25 u, melted the middle of the stack at 5000 K, held it at 3200 K for 4.5 ps, cooled it to 1400 K in 9 ps and then to 100 K, and relaxed it. r²SCAN at 500 eV (PAW, Γ point, dipole correction) then relaxed it for up to 12 steps, towards 0.12 eV/Å. Atoms tagged 0 stayed where the potentials put them, and those tagged 2 moved as one body. The undoped stacks' and crystalline oxides' values were calculated beforehand in the DFT code, with the same PAW files. A threshold shift is the vacuum step of a blank, which is the same stack with a layer of HfO₂, less this stack's.", "check_against_measurements": "This method missed its check: for six elements, differences between mean shifts were 0.32 V off, where 0.25 was allowed and predicting no change gives 0.44. That supports a large change's direction, and not its size. The other quantities are unchecked. Measured with Sc alone, in other stacks: −0.05 V for a whole film of its oxide, with fixed charge taken out (Adachi et al., ECS Transactions 11(4), 157, 2007). No measured shift was compared for W.", "limits": "There is no silicon channel, gate metal or fixed charge, and the layer was put at the interface by hand. The potentials have no explicit long-range electrostatics. PET-MAD's energies favour large dipoles more than r²SCAN's do, so it probably exaggerates differences between layers. The slab's free faces can set its gap. The melt's height is fixed by an assumed volume for each oxide, which the added thickness mostly repeats.", "note": "This is one small glass. Its step scatters from glass to glass by 0.6 to 1.2 V, depending on the layer, so only the mean of many is a prediction. A state's shares are as the DFT code divides it among the atoms, and another division would give other shares.", "zero_of_the_shifts": "The blank only adds HfO₂ to HfO₂, which should shift nothing, yet its vacuum step lies 0.26 ± 0.05 V from that of the stack with no layer, for an unknown cause. So the zero of these shifts is unsure by about that much, and those from the blank were mostly more negative than the measured ones. This layer's mean shift is negative from the blank and positive from the stack with no layer, so the calculation doesn't show which way it moves a threshold.", "threshold_shift_of_all_cells_V": {"mean": -0.121, "standard_error": 0.074, "cells": 128, "mean_from_the_stack_with_no_layer": 0.144}, "r2SCAN": {"vacuum_step_hafnia_less_silica_eV": -1.235, "slab_gap_eV": 3.097, "highest_filled_state_shares": {"O": 0.95, "Si": 0.0, "Hf": 0.05, "W": 0.0, "Sc": 0.0}, "lowest_empty_state_shares": {"O": 0.4, "Si": 0.02, "Hf": 0.0, "W": 0.55, "Sc": 0.02}, "threshold_shift_V": -0.606, "largest_force_left_eV_per_angstrom": 0.082, "dopants": {"Sc": {"effective_coordination_number": 4.18, "oxygen_bond_angstrom": 2.036, "share_of_its_oxygens_on_Si": 0.29, "share_of_its_oxygens_on_Hf": 0.24}, "W": {"effective_coordination_number": 4.26, "oxygen_bond_angstrom": 1.823, "share_of_its_oxygens_on_Si": 0.37, "share_of_its_oxygens_on_Hf": 0.21}}, "Si_O_Si_bridges": 42, "oxygens_on_one_Si": 12, "O_O_bonds": 0}, "structure_from_the_learned_potentials": {"cell_angstrom": [10.5, 10.5, 30.0], "elements": "O Si O Si O O Si Si O Si O Si O O O O Si O O O O Si Si O O O Si O O O O O Si O O O O Si O O O O Si O O Si Si Si O O O Si O O Si O O O O O O Si Si O O O O O Si Si Si Si O Hf O O Hf O O O Hf Hf O O O Hf O Hf O Hf O O Hf O O O O Hf O O O O O Hf Hf O O Hf Hf O O Hf Hf O Hf O O Hf O O O O O O O O Hf O Hf O Hf O O O O O O Hf O O O Hf Hf Hf O O W W O Sc W O O O O Sc O O Sc O O O O O O O O W Sc O", "tags": "00111000011111000101011110011001010101110110101111110011011000000000001111222222211212111121222212111111212122222222212111122221112212121111211111111111111111111111111111", "positions_angstrom": [[10.264, 2.8, 5.571], [2.263, 7.018, 7.115], [1.832, 1.184, 13.51], [6.187, 0.995, 12.48], [3.784, 6.748, 11.187], [3.798, 2.827, 8.36], [10.419, 5.594, 7.611], [8.931, 3.667, 6.08], [3.517, 6.931, 6.112], [5.342, 7.102, 10.937], [4.234, 0.832, 10.05], [4.43, 2.456, 9.821], [7.585, 4.502, 11.455], [5.174, 8.597, 10.317], [2.628, 7.058, 8.696], [5.298, 7.05, 7.936], [6.586, 6.3, 8.528], [9.077, 5.645, 18.829], [7.691, 7.498, 8.593], [8.811, 6.653, 10.735], [1.378, 5.684, 6.932], [0.76, 1.354, 12.257], [3.882, 8.531, 16.062], [8.785, 2.623, 9.985], [0.829, 0.15, 11.166], [4.754, 1.205, 6.419], [3.985, 2.627, 6.756], [6.417, 0.069, 11.157], [0.089, 9.758, 14.544], [5.816, 10.239, 8.39], [1.142, 0.468, 6.201], [3.181, 7.061, 16.324], [9.658, 3.0, 8.641], [4.48, 4.175, 17.268], [2.437, 2.69, 6.208], [2.683, 4.049, 13.099], [10.167, 6.987, 8.387], [7.873, 6.019, 11.906], [3.507, 3.364, 10.767], [4.733, 1.602, 12.73], [7.506, 3.908, 5.294], [1.474, 8.12, 10.684], [5.397, 10.164, 9.968], [3.308, 9.922, 7.511], [9.697, 6.738, 15.993], [5.055, 7.336, 6.349], [0.661, 9.441, 10.102], [9.07, 7.557, 9.442], [5.991, 5.943, 9.968], [6.035, 2.812, 10.009], [9.588, 8.995, 9.968], [2.217, 3.96, 11.556], [1.452, 8.335, 6.607], [1.031, 9.946, 8.608], [2.397, 6.804, 10.313], [1.022, 2.793, 11.524], [5.306, 8.948, 6.125], [1.741, 5.366, 10.809], [6.47, 6.928, 12.126], [5.923, 6.235, 5.483], [10.247, 4.506, 8.793], [1.723, 9.815, 7.186], [6.281, 4.722, 6.055], [6.855, 5.044, 7.544], [4.933, 3.802, 6.127], [8.547, 2.899, 7.462], [9.44, 5.187, 6.39], [0.447, 2.175, 8.056], [0.943, 2.064, 6.486], [4.836, 10.209, 7.084], [9.661, 0.612, 14.49], [7.438, 3.015, 10.87], [0.571, 5.366, 20.885], [9.416, 6.844, 20.541], [0.702, 6.467, 24.643], [0.697, 8.909, 24.705], [9.452, 2.521, 24.282], [2.448, 6.516, 22.684], [4.198, 6.466, 24.642], [2.449, 1.268, 22.7], [2.448, 7.762, 24.274], [2.461, 1.586, 20.573], [9.154, 0.41, 18.768], [9.448, 9.241, 22.891], [6.002, 0.241, 19.094], [5.951, 2.521, 24.282], [2.515, 0.2, 19.182], [5.952, 1.572, 20.582], [2.464, 3.008, 19.011], [2.5, 6.859, 20.598], [5.946, 6.52, 22.684], [7.411, 2.73, 16.86], [0.701, 5.103, 23.166], [2.449, 3.986, 22.885], [7.7, 8.909, 24.706], [0.7, 3.665, 24.701], [9.221, 8.223, 18.845], [9.449, 7.764, 24.275], [7.763, 0.138, 21.035], [1.015, 4.994, 17.11], [5.446, 3.451, 14.874], [6.036, 5.455, 19.163], [2.591, 8.258, 19.124], [4.214, 4.182, 19.373], [4.199, 10.355, 23.182], [0.562, 0.094, 20.869], [9.452, 6.516, 22.688], [0.858, 4.193, 19.216], [7.7, 10.357, 23.185], [5.951, 3.991, 22.887], [7.701, 1.223, 24.659], [2.45, 2.518, 24.283], [0.699, 10.355, 23.183], [9.453, 3.987, 22.883], [7.703, 5.103, 23.164], [0.703, 1.222, 24.659], [4.197, 8.907, 24.703], [9.497, 1.512, 20.548], [4.201, 1.221, 24.658], [4.206, 2.694, 20.797], [4.224, 5.414, 21.048], [7.724, 7.952, 20.89], [8.301, 0.407, 15.384], [5.95, 9.245, 22.895], [7.703, 3.666, 24.697], [5.95, 1.272, 22.7], [5.949, 7.763, 24.274], [6.018, 8.196, 19.066], [7.614, 9.427, 19.39], [2.897, 1.615, 15.746], [4.199, 5.102, 23.166], [2.448, 9.241, 22.892], [7.774, 5.368, 21.061], [9.45, 1.268, 22.702], [9.525, 3.031, 18.73], [7.698, 6.468, 24.637], [0.652, 7.915, 20.6], [0.927, 9.354, 19.097], [4.263, 0.189, 21.05], [4.254, 7.949, 20.871], [4.199, 3.664, 24.699], [7.671, 4.16, 19.446], [4.288, 9.428, 19.35], [5.955, 6.836, 20.618], [7.795, 2.663, 20.788], [1.105, 10.455, 17.104], [1.693, 0.344, 15.484], [6.05, 3.906, 16.459], [6.95, 5.45, 16.511], [8.375, 6.935, 17.369], [6.947, 9.361, 15.15], [2.777, 9.378, 15.144], [8.001, 8.366, 14.227], [10.457, 1.605, 15.558], [5.992, 3.01, 19.048], [9.872, 7.366, 14.125], [7.309, 2.135, 12.24], [2.53, 5.5, 19.148], [3.595, 2.562, 13.945], [6.417, 0.052, 13.811], [0.878, 7.933, 17.404], [8.804, 6.084, 13.207], [0.664, 2.682, 20.701], [5.293, 8.48, 15.175], [4.225, 9.415, 17.311], [1.224, 6.728, 14.555], [7.441, 8.923, 16.856], [1.314, 6.589, 16.359], [9.107, 1.684, 17.202], [9.774, 1.23, 13.0]]}, "structure_after_r2SCAN": {"cell_angstrom": [10.5, 10.5, 30.0], "elements": "O Si O Si O O Si Si O Si O Si O O O O Si O O O O Si Si O O O Si O O O O O Si O O O O Si O O O O Si O O Si Si Si O O O Si O O Si O O O O O O Si Si O O O O O Si Si Si Si O Hf O O Hf O O O Hf Hf O O O Hf O Hf O Hf O O Hf O O O O Hf O O O O O Hf Hf O O Hf Hf O O Hf Hf O Hf O O Hf O O O O O O O O Hf O Hf O Hf O O O O O O Hf O O O Hf Hf Hf O O W W O Sc W O O O O Sc O O Sc O O O O O O O O W Sc O", "tags": "00111000011111000101011110011001010101110110101111110011011000000000001111222222211212111121222212111111212122222222212111122221112212121111211111111111111111111111111111", "positions_angstrom": [[10.264, 2.8, 5.571], [2.263, 7.018, 7.115], [2.033, 1.259, 13.294], [6.256, 1.089, 12.435], [3.785, 6.795, 11.186], [3.798, 2.827, 8.36], [10.419, 5.594, 7.611], [8.931, 3.667, 6.08], [3.517, 6.931, 6.112], [5.349, 7.124, 10.937], [4.263, 0.868, 10.055], [4.474, 2.489, 9.81], [7.627, 4.552, 11.357], [5.203, 8.629, 10.336], [2.628, 7.058, 8.696], [5.298, 7.05, 7.936], [6.586, 6.3, 8.528], [9.482, 5.804, 18.441], [7.691, 7.498, 8.593], [8.844, 6.734, 10.779], [1.378, 5.684, 6.932], [0.902, 1.432, 12.11], [4.283, 8.551, 15.634], [8.818, 2.608, 9.976], [0.896, 0.176, 11.094], [4.754, 1.205, 6.419], [3.985, 2.627, 6.756], [6.463, 0.105, 11.148], [0.397, 9.884, 14.338], [5.816, 10.239, 8.39], [1.142, 0.468, 6.201], [3.534, 7.103, 15.804], [9.658, 3.0, 8.641], [5.033, 4.3, 16.866], [2.437, 2.69, 6.208], [2.687, 4.172, 13.022], [10.167, 6.987, 8.387], [7.882, 6.042, 11.905], [3.618, 3.472, 10.747], [4.814, 1.732, 12.612], [7.506, 3.908, 5.294], [1.461, 8.134, 10.687], [5.419, 10.195, 9.976], [3.308, 9.922, 7.511], [10.064, 6.857, 15.699], [5.055, 7.336, 6.349], [0.663, 9.45, 10.086], [9.074, 7.577, 9.437], [5.97, 5.957, 9.96], [6.085, 2.822, 9.969], [9.589, 9.024, 9.947], [2.276, 4.031, 11.473], [1.452, 8.335, 6.607], [1.031, 9.946, 8.608], [2.407, 6.843, 10.303], [1.131, 2.845, 11.346], [5.306, 8.948, 6.125], [1.749, 5.406, 10.733], [6.475, 6.929, 12.117], [5.923, 6.235, 5.483], [10.247, 4.506, 8.793], [1.723, 9.815, 7.186], [6.281, 4.722, 6.055], [6.855, 5.044, 7.544], [4.933, 3.802, 6.127], [8.547, 2.899, 7.462], [9.44, 5.187, 6.39], [0.447, 2.175, 8.056], [0.943, 2.064, 6.486], [4.836, 10.209, 7.084], [9.949, 0.717, 14.349], [7.481, 3.05, 10.829], [1.08, 5.427, 20.461], [9.926, 6.939, 20.152], [1.221, 6.543, 24.249], [1.216, 8.984, 24.311], [9.97, 2.596, 23.888], [2.966, 6.592, 22.291], [4.716, 6.542, 24.248], [2.967, 1.344, 22.307], [2.966, 7.838, 23.88], [2.97, 1.63, 20.168], [9.482, 0.616, 18.367], [9.967, 9.317, 22.498], [6.487, 0.311, 18.704], [6.469, 2.596, 23.888], [3.049, 0.235, 18.792], [6.449, 1.626, 20.225], [3.002, 3.047, 18.592], [3.021, 6.901, 20.19], [6.464, 6.596, 22.29], [7.823, 3.329, 16.472], [1.22, 5.179, 22.772], [2.967, 4.062, 22.491], [8.218, 8.985, 24.313], [1.218, 3.741, 24.307], [9.756, 8.394, 18.493], [9.967, 7.84, 23.881], [8.259, 0.222, 20.667], [1.452, 5.035, 16.682], [5.77, 3.885, 14.319], [6.574, 5.533, 18.695], [3.11, 8.287, 18.722], [4.741, 4.208, 18.992], [4.718, 10.431, 22.789], [1.048, 0.165, 20.444], [9.97, 6.592, 22.294], [1.401, 4.244, 18.804], [8.219, 10.432, 22.791], [6.469, 4.067, 22.494], [8.219, 1.299, 24.266], [2.968, 2.594, 23.889], [1.218, 10.431, 22.789], [9.971, 4.062, 22.489], [8.221, 5.179, 22.77], [1.221, 1.297, 24.265], [4.716, 8.983, 24.309], [9.992, 1.614, 20.158], [4.719, 1.297, 24.264], [4.679, 2.749, 20.446], [4.774, 5.465, 20.635], [8.24, 8.032, 20.511], [8.561, 0.569, 15.187], [6.469, 9.321, 22.501], [8.221, 3.741, 24.303], [6.468, 1.348, 22.307], [6.467, 7.839, 23.88], [6.572, 8.244, 18.663], [8.12, 9.54, 19.029], [3.213, 1.729, 15.479], [4.717, 5.178, 22.772], [2.967, 9.317, 22.498], [8.26, 5.45, 20.674], [9.968, 1.343, 22.308], [9.988, 3.185, 18.36], [8.216, 6.544, 24.244], [1.188, 7.964, 20.232], [1.446, 9.381, 18.714], [4.774, 0.237, 20.66], [4.785, 7.997, 20.453], [4.717, 3.74, 24.305], [8.164, 4.226, 19.067], [4.804, 9.468, 18.941], [6.492, 6.885, 20.207], [8.321, 2.748, 20.446], [1.559, 10.443, 16.781], [2.076, 0.395, 15.157], [6.479, 4.407, 15.859], [7.198, 6.038, 15.916], [8.707, 7.078, 17.068], [7.265, 9.448, 14.86], [3.212, 9.493, 14.757], [8.361, 8.685, 13.764], [10.782, 1.7, 15.395], [6.492, 3.06, 18.785], [10.06, 7.381, 13.806], [7.408, 2.188, 12.199], [3.058, 5.536, 18.743], [3.852, 2.855, 13.83], [6.483, 0.285, 13.843], [1.351, 7.919, 17.081], [8.783, 6.056, 13.227], [1.187, 2.747, 20.272], [5.704, 8.424, 14.774], [4.71, 9.397, 16.892], [1.462, 6.835, 14.12], [7.85, 9.007, 16.515], [1.654, 6.645, 15.925], [9.363, 1.917, 16.858], [9.947, 1.38, 12.879]]}, "run_times": ["melt and quench of 2 cells with the learned potential PET-MAD, 64 runs (170 atoms): 4,254 to 5,451 s each on 4 vCPUs (AMD EPYC).", "r²SCAN relaxation, 128 runs (170 atoms): 150 to 1,060 s each on 16 vCPUs (AMD EPYC, Intel Xeon).", "HSE06 single point, 4 runs (170 atoms): 448 to 1,343 s each on 16 vCPUs (AMD EPYC, Intel Xeon)."]}